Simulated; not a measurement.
{"formula": "Sc3Ag2Al4", "space_group": "C2/m", "property": "electric field gradients and quadrupole couplings", "method": {"name": "r²SCAN", "program": "dft", "known_error": "In our tests on 74 crystals, 83 quadrupole couplings of various elements lay typically 10% from the measured ones, and within 25% four times in five, though small ones can be far off."}, "notes": ["The gradients are for atoms at rest. Vzz is the tensor's principal value of largest size. A coupling is the size of eQVzz/h, for the isotope's tabulated quadrupole moment Q (Stone, IAEA, INDC(NDS)-0833, 2021). A site's number counts its element's sites in the structure's order."], "caution": "Some of these results are doubtful; see the notes after them.", "values": {"sites": {"Sc1": {"Vzz_1e21_V_per_m2": -2.51, "asymmetry": 0.28, "isotope": "45Sc", "quadrupole_coupling_size_MHz": 13.3, "highest_NQR_line_MHz": 2.84}, "Sc2": {"Vzz_1e21_V_per_m2": -2.76, "asymmetry": 0.18, "isotope": "45Sc", "quadrupole_coupling_size_MHz": 14.7, "highest_NQR_line_MHz": 3.14}, "Ag": {"Vzz_1e21_V_per_m2": 9.86, "asymmetry": 0.14}, "Al1": {"Vzz_1e21_V_per_m2": 2.62, "asymmetry": 0.32, "Vzz_axis": "at 88° to its shortest bond (to Ag)", "isotope": "27Al", "quadrupole_coupling_size_MHz": 9.29, "highest_NQR_line_MHz": 2.73}, "Al2": {"Vzz_1e21_V_per_m2": 2.12, "asymmetry": 0.59, "Vzz_axis": "at 89° to its shortest bond (to Ag)", "isotope": "27Al", "quadrupole_coupling_size_MHz": 7.51, "highest_NQR_line_MHz": 2.13}}}, "structure": {"cell": {"a": 10.107, "b": 4.502, "c": 8.384, "beta": 118.16}, "sites": [["Sc", "2a", 0, 0, 0], ["Sc", "4i", 0.3353, 0, 0.3333], ["Ag", "4i", 0.3865, 0, 0.7199], ["Al", "4i", 0.0458, 0, 0.3786], ["Al", "4i", 0.2655, 0, 0.9313]], "relaxed_in": "r²SCAN", "starting_structure": "a calculated one from the Alexandria database"}, "ground_state": {"method": "r²SCAN", "program": "dft", "energy_above_hull_meV_per_atom": 25, "magnetic_order": "none"}, "notes_on_the_results": {"notes": ["By Löwdin's projections, Al1's p orbital along the axis of Vzz holds 0.80 electrons, and the two across it 0.96 each on average; Al2's p orbital along the axis of Vzz holds 0.81 electrons, and the two across it 0.90 each on average. These counts move charge from anions to cations, so they compare only between sites with like neighbours, and to about 0.03 electron. In our tests an imbalance of under 0.2 electron followed the gradient poorly.", "At Sc1, Sc2 and Ag, a coarser mesh of k-points may change the gradient by up to a quarter, or by 0.04 × 10²¹ V/m² where it is small."]}, "run_times": {"this_property": ["r²SCAN single point with electric field gradients, 2 runs (9 atoms): 11 s (1,176 k-points) and 27 s (2,592 k-points) on 16 vCPUs (AMD EPYC).", "r²SCAN single point (9 atoms, 576 k-points): 14 s on 16 vCPUs (AMD EPYC).", "Together these used 14 vCPU-minutes."]}}